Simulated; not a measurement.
{"formula": "CoGaCr2O6", "space_group": "R3", "property": "surface energy and band edges", "of": {"face": "(1 0 -1 1)", "terminations": ["Co, with O at 0.42 Å and O at 0.84 Å beneath it as cut", "O, with Cr at 0.41 Å, O at 0.76 Å and O at 1.21 Å beneath it as cut"]}, "method": {"name": "r²SCAN+U (U = 2.3 eV on Co and 1 eV on Cr) on a slab", "program": "dft"}, "notes": ["The cut breaks 12.9 Co–O (1.93 to 1.95 Å) and 12.9 Cr–O (1.96 to 2.02 Å) bonds per nm², for the two new faces together.", "The slab's two sides differ, so its energy and stress are their means, and any pair of numbers is in the order of the terminations.", "With a U, the d or f electrons at a face may have several states, and no other was sought.", "The slab is bare and stoichiometric. A learned potential (PET-OMat) chose its cut and starting positions, from which r²SCAN+U relaxed it, with its middle held.", "The remaining notes are on the crystal's structure and ground state.", "In our tests on oxides, the gap in r²SCAN with a U missed measured ones by 0.5 eV on average, and was about as often too wide as too narrow.", "r²SCAN+U can choose the wrong magnetic order, or give one to a crystal that really has none."], "caution": "Some of these results are doubtful; see the notes after them.", "structure": {"cell": {"a": 4.944, "c": 13.394}, "sites": [["Co", "3a", 0, 0, 0], ["Ga", "3a", 0, 0, 0.4888], ["Cr", "3a", 0, 0, 0.1971], ["Cr", "3a", 0, 0, 0.6915], ["O", "9b", 0.0027, 0.3011, 0.0947], ["O", "9b", 0.0098, 0.6978, 0.5961]], "relaxed_in": "r²SCAN+U (U = 2.3 eV on Co and 1 eV on Cr)", "starting_structure": "a calculated one from the Alexandria database", "slab": {"atoms": 30, "thickness_A": 12.2, "surface_cell": {"a": 4.94, "b": 5.3, "gamma": 62.2}}}, "values": {"mean_surface_energy_J_per_m2": null, "ionisation_energy_eV": null, "electron_affinity_eV": null}, "ground_state": {"method": "r²SCAN+U", "program": "dft", "energy_above_hull_meV_per_atom": 58, "magnetic_order": "ferromagnetic"}, "notes_on_the_results": {"notes": ["The slab, or the cell that it's set against, may not have kept the crystal's state of spins and orbitals. So its figures are unreliable, and none is given as a value."], "on_the_method": {"known_error": "None applies, since it gives no value."}}, "run_times": {"this_property": ["The learned potential PET-OMat, first guess at the structure, which DFT may not use (10 atoms): 14 s on 4 vCPUs (AMD EPYC).", "The learned potential PET-OMat, screening and relaxations of candidate slabs, 5 runs (at most 96 atoms): from 43 s (1 face) to 3.9 min (14 faces) on 16 vCPUs, summing to 9.7 min.", "r²SCAN+U single point, 30 runs (spin-polarised): from 29 s (10 atoms, 336 k-points) to 41 min (60 atoms, 88 k-points, cell with vacuum) on 16 vCPUs, summing to 4.5 h.", "r²SCAN+U single point, 5 runs (10 atoms, spin-polarised): from 80 s (120 k-points) to 97 s (150 k-points) on 4 vCPUs (Intel Xeon), summing to 7.3 min.", "r²SCAN+U single point (120 atoms, 49 k-points, spin-polarised, cell with vacuum): 83 min on 32 vCPUs (Intel Xeon).", "r²SCAN+U relaxation in a fixed cell, 8 runs (spin-polarised, cell with vacuum): from 67 s (30 atoms, 16 k-points, 7 steps) to 33 min (80 atoms, 20 k-points, 7 steps) on 16 vCPUs, summing to 72 min.", "r²SCAN+U single point with band energies, 3 runs (spin-polarised, cell with vacuum): from 9.8 min (50 atoms, 36 k-points, bands at 38 k-points) to 40 min (60 atoms, 88 k-points, bands at 29 k-points) on 16 vCPUs (Intel Xeon), summing to 67 min.", "r²SCAN+U single point with band energies (10 atoms, 100 k-points, bands at 1 k-point, spin-polarised): 74 s on 4 vCPUs (Intel Xeon).", "HSE06 single point with band energies (10 atoms, 100 k-points, bands at 8 k-points, spin-polarised): 48 s on 16 vCPUs (AMD EPYC).", "HSE06 single point, 3 runs (spin-polarised, cell with vacuum): from 12 min (30 atoms, 16 k-points) to 17 min (40 atoms, 15 k-points) on 16 vCPUs, summing to 44 min.", "Together these used 169 vCPU-hours.", "These runs were for 8 cuts of its faces together."]}}